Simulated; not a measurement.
{"formula": "RbTlFe2Br8", "space_group": "P-1", "property": "magnetic ordering temperature, exchange couplings and magnons", "method": {"name": "r²SCAN+U+rVV10 (U = 2.5 eV on Fe) fit to collinear orders' energies, with a classical Monte Carlo", "program": "The DFT code and UppASD 6.0.2", "known_error": "On oxides and fluorides with a U it was mostly too low, and came within a quarter of the measured ordering temperature for 7 of 9 in our first test but only 1 of 11 in a second, where it gave 0.1 to 2 times the measured one, and it was far too high for a ferromagnetic iodide."}, "notes": ["The couplings are from the energies of collinear orders, with the relaxed crystal held. 19 runs were made, in cells of up to 48 atoms. The k-meshes have 8 to 12 points.", "The magnons are from linear spin-wave theory without anisotropy.", "The Curie–Weiss temperature is much rougher than an ordering temperature, and can have the wrong sign where couplings compete.", "A coupling's neighbours are the number of such pairs that an atom of its first site has, on average.", "With the same couplings, quantum spins S would have mean-field and Curie–Weiss temperatures (S + 1)/S times as large as these classical ones.", "With a U the couplings and magnons may still be too strong. Classical spins order too low, which can hide that in the temperature.", "The values leave out spin–orbit coupling.", "The remaining notes are on the crystal's structure and ground state.", "In our tests on five chlorides and bromides, the gap in r²SCAN with a U was up to 1.5 eV too narrow.", "r²SCAN+U+rVV10 can choose the wrong magnetic order, or give one to a crystal that really has none."], "values": {"neel_temperature_K": 29, "mean_field_temperature_K": 38, "curie_weiss_temperature_K": -23, "model_keeps_the_order": true, "magnon_bandwidth_meV": 4.6, "fastest_magnon_speed_km_per_s": 2.4, "slowest_magnon_speed_km_per_s": 1.6, "mean_spins_with_what_they_induce_μB": {"Fe": 5.0}, "chief_couplings": [{"pair": "Fe–Fe", "distance_Å": 5.58, "neighbours": 1, "spins": "parallel", "J_meV": 0.33}, {"pair": "Fe–Fe", "distance_Å": 5.78, "neighbours": 1, "spins": "parallel", "J_meV": 0.44}, {"pair": "Fe–Fe", "distance_Å": 6.22, "neighbours": 2, "spins": "parallel", "J_meV": 0.62}, {"pair": "Fe–Fe", "distance_Å": 6.57, "neighbours": 2, "spins": "opposed", "J_meV": -0.54}, {"pair": "Fe–Fe", "distance_Å": 7.44, "neighbours": 2, "spins": "opposed", "J_meV": -0.92}, {"pair": "Fe–Fe", "distance_Å": 7.63, "neighbours": 1, "spins": "opposed", "J_meV": -1.86}, {"pair": "Fe–Fe", "distance_Å": 7.79, "neighbours": 1, "spins": "parallel", "J_meV": -0.07}, {"pair": "Fe–Fe", "distance_Å": 7.87, "neighbours": 1, "spins": "opposed", "J_meV": -2.05}, {"pair": "Fe–Fe", "distance_Å": 8.11, "neighbours": 1, "spins": "parallel", "J_meV": -0.05}, {"pair": "Fe–Fe", "distance_Å": 8.92, "neighbours": 1, "spins": "opposed", "J_meV": -0.99}, {"pair": "Fe–Fe", "distance_Å": 8.98, "neighbours": 1, "spins": "opposed", "J_meV": -0.11}]}, "structure": {"cell": {"a": 6.22, "b": 6.567, "c": 11.11, "alpha": 89.44, "beta": 88.86, "gamma": 71.12}, "sites": [["Rb", "1a", 0, 0, 0], ["Tl", "1b", 0, 0, 0.5], ["Fe", "2i", 0.4781, 0.4177, 0.2554], ["Br", "2i", 0.1305, 0.6293, 0.7437], ["Br", "2i", 0.2724, 0.7891, 0.2543], ["Br", "2i", 0.3998, 0.2631, 0.4355], ["Br", "2i", 0.4111, 0.2618, 0.0759]], "relaxed_in": "r²SCAN+U+rVV10 (U = 2.5 eV on Fe)", "starting_structure": "a calculated one from the Alexandria database"}, "ground_state": {"method": "r²SCAN+U+rVV10", "program": "dft", "energy_above_hull_meV_per_atom": 37, "magnetic_order": "antiferromagnetic"}, "notes_on_the_results": {"notes": ["They are fitted to E = −Σ J e·e over pairs of unit vectors, so a positive J favours parallel spins. There are 11 couplings, out to 9.0 Å, which take in those of longer bonds. The fit has no separate term for 2 bonds within that reach, the shortest at 8.86 Å, so their couplings are either missing or taken in by others. The fit misses the energies by 0.03 meV per spin, where those energies span 8.0 meV per spin.", "All of one atom's couplings add up to: Fe +9.82 meV. In such a sum each counts as positive where it favours this order. In the model, parallel spins lie 7.9 meV per spin above this order, with the structure held.", "In the model this order is stable against every small turn, so no spiral, canting or other order lies lower.", "The remaining notes are on the crystal's structure and ground state.", "The crystal's relaxation began in space group C2/m with 12 atoms in the primitive cell, and didn't keep that symmetry."]}, "run_times": {"this_property": ["r²SCAN+U+rVV10 single point, 19 runs (spin-polarised): from 9 s (24 atoms, 12 k-points) to 37 s (48 atoms, 8 k-points) on 16 vCPUs, summing to 7.8 min.", "UppASD, classical Heisenberg Monte Carlo temperature scan with the model's ground state and spin waves (4 spins and 28 couplings per cell, supercells of some thousands of spins): 27 s on 16 vCPUs (AMD EPYC).", "Together these used 2.2 vCPU-hours."]}}